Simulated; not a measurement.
{"formula": "CdBeTe2", "space_group": "Cm", "property": "electronic permittivity and Born charges", "method": {"name": "HSE06 perturbation theory, with the ions held, on the structure from r²SCAN+rVV10", "program": "dft", "known_error": "In our tests of HSE06 on 19 crystals without moments, the electronic permittivity was typically 2% from the measured one, and at worst 35% too low."}, "notes": ["The indices and the reflectance, at normal incidence, hold well below the gap and above the vibrations, and the polarisability is by Clausius and Mossotti's relation. A single permittivity is a mean over directions, and the single index and the reflectance follow from the mean electronic permittivity. The principal indices are listed lowest first, and the birefringence is their spread.", "Tensors have x along a and y in the plane of a and b, and a Born tensor is that of the atom at its site's listed position, with a row for each direction of the field. An element's sites are numbered in the structure's order.", "The structure's stability wasn't tested in HSE06.", "The values leave out spin–orbit coupling.", "The remaining notes are on the crystal's structure and ground state.", "The gap in r²SCAN+rVV10 is typically 20 to 30% too narrow, by our tests.", "With spin–orbit coupling a gap in r²SCAN+rVV10 is usually too narrow, so it needn't be nearer the real one than the gap without."], "caution": "Some of these results are doubtful; see the notes after them.", "structure": {"cell": {"a": 14.109, "b": 4.234, "c": 7.558, "beta": 98.94}, "sites": [["Cd", "2a", 0, 0, 0], ["Cd", "2a", 0.2404, 0, 0.7276], ["Be", "2a", 0.4896, 0, 0.4739], ["Be", "2a", 0.7484, 0, 0.2456], ["Te", "2a", 0.2011, 0, 0.0803], ["Te", "2a", 0.4409, 0, 0.7684], ["Te", "2a", 0.665, 0, 0.5077], ["Te", "2a", 0.9244, 0, 0.3226]], "relaxed_in": "r²SCAN+rVV10", "starting_structure": "a calculated one from the Alexandria database"}, "values": {"electronic_permittivity": 7.1, "refractive_index": 2.66, "principal_refractive_indices": [2.639, 2.641, 2.711], "birefringence": 0.072, "reflectance_below_the_gap": 0.206, "electronic_polarisability_Å3_per_formula_unit": 17.8, "electronic_permittivity_tensor": [[6.98, 0, -0.04], [0, 6.96, 0], [-0.04, 0, 7.35]], "born_charges_e": [{"site": "Cd1", "mean": 2.11, "tensor": [[2.06, 0, 0.13], [0, 1.97, 0], [-0.03, 0, 2.32]]}, {"site": "Cd2", "mean": 2.13, "tensor": [[2.11, 0, -0.04], [0, 1.96, 0], [0.19, 0, 2.32]]}, {"site": "Be1", "mean": 1.62, "tensor": [[1.64, 0, -0.18], [0, 1.66, 0], [-0.05, 0, 1.55]]}, {"site": "Be2", "mean": 1.61, "tensor": [[1.61, 0, 0.04], [0, 1.81, 0], [-0.19, 0, 1.4]]}, {"site": "Te1", "mean": -1.85, "tensor": [[-1.68, 0, -0.01], [0, -2.03, 0], [-0.13, 0, -1.82]]}, {"site": "Te2", "mean": -1.98, "tensor": [[-1.87, 0, 0.04], [0, -1.74, 0], [0.13, 0, -2.32]]}, {"site": "Te3", "mean": -1.89, "tensor": [[-2.06, 0, 0.06], [0, -1.72, 0], [0.08, 0, -1.89]]}, {"site": "Te4", "mean": -1.76, "tensor": [[-1.81, 0, -0.04], [0, -1.91, 0], [-0.01, 0, -1.56]]}]}, "ground_state": {"method": "r²SCAN+rVV10", "program": "dft", "energy_above_hull_meV_per_atom": 38, "magnetic_order": "none"}, "notes_on_the_results": {"notes": ["Those differ slightly, which adds to the error of any difference between the runs, and can by itself fail a check.", "The field's first k-mesh was too coarse, so HSE06's response is from a finer one.", "The remaining notes are on the crystal's structure and ground state.", "Another structure of this formula, one built by analogy in space group I-42d, lies 20 meV per atom below the crystal."]}, "run_times": {"this_property": ["HSE06 single point (8 atoms, 25 k-points): 17 s on 16 vCPUs (AMD EPYC).", "HSE06 DFPT permittivity and Born charges with their ground state (8 atoms, 25 k-points): 10 min on 16 vCPUs (AMD EPYC).", "r²SCAN DFPT permittivity and Born charges with their ground state (8 atoms, 25 k-points): 80 s on 4 vCPUs (AMD EPYC).", "r²SCAN DFPT permittivity and Born charges with their ground state (8 atoms, 80 k-points, 300-point k-mesh for the density and further k-points of its own for the field's response): 65 s on 16 vCPUs (AMD EPYC).", "HSE06 DFPT permittivity and Born charges with their ground state (8 atoms, 80 k-points, further k-points of its own for the field's response): 2.2 min on 32 vCPUs (AMD EPYC).", "Together these used 4.4 vCPU-hours."]}}